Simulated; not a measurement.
{"material": "amorphous Ga₁₈Te₈₂", "family": "selector and phase-change alloys", "design": {"base": "Te", "second": "Ga", "second_percent": 18, "third": null, "third_percent": 0, "fourth": null, "fourth_percent": 0}, "nominal_atomic_percent": {"Ga": 18.0, "Te": 82.0}, "method": "One cell of this glass, which learned potentials quenched from the melt and DFT then relaxed. One cell's values scatter about the glass's. The melts were cooled under a load, which was chosen to bring six trial glasses near their measured densities. So fast a quench leaves more disorder than a real glass has, and the composition may really crystallise or unmix. VASP then calculated the cells in r²SCAN+rVV10 at one k-point, without spin. A cell counts as relaxed if no force is over 0.15 eV/Å. A learned potential proposes how the ions follow a strain or a field, and directions in which it slides are pinned. That can leave one cell's modulus a fifth too high. The moduli are Voigt's averages, an upper bound. Neighbours are counted within 0.4 Å of the sum of their covalent radii but not across four-membered rings, and their means are over the atoms. The mean bond length averages each kind of bond's median. The formation energy is from the elements' crystals and molecules, whose runs had their own cutoff and k-meshes, with no correction. The electrons' responses are plain r²SCAN's. The spectrum is of independent electrons on a finer mesh, with the empty bands raised by HSE06's shift. Tauc's line is fitted where α is 100,000 to 400,000 per cm. The index is at 1550 nm, from that spectrum alone. The index leaves out the defects' absorption, below the Tauc gap or under 0.25 eV in r²SCAN. A nearly gapless cell's index can be a fifth from the others'.", "check_against_measurements": {"summary": "Against measurements on chalcogenide films and glasses, this method's mean error, and its root-mean-square error in a change, were: density 3% low and 4% (32 cases, and 1 with no value); Young's modulus 14% low and 20% (32 cases); index 7% high and 11% (18 cases); dielectric constant κ 4% high and 24% (8 cases, and 2 with no value); Tauc gap 22% low and 29% (27 cases). Over amorphous materials of all sorts, they were 1% high and 2% for 50 bond lengths, and 1% high and 13% for 53 coordination numbers. Between like materials the Tauc gap did no better than predicting no change. There were too few cases to judge dielectric constant κ. No formation energy or thermal conductivity was compared.", "properties": {"density": {"bar": "met", "least_change_taken_as_resolved": "10%"}, "Young's modulus": {"bar": "missed, with an error in a change of 20%, against a bar of 13% and 44% for predicting no change", "least_change_taken_as_resolved": "22%"}, "refractive index": {"bar": "missed, with an error in a change of 11%, against a bar of 3.5% and 22% for predicting no change", "least_change_taken_as_resolved": "13%"}, "mean bond length": {"bar": "missed, with an error in a change of 2.7% among films, against a bar of 2% and 22% for predicting no change", "least_change_taken_as_resolved": "4%"}, "mean coordination number": {"bar": "missed, with an error in a change of 13% (15% among films), against a bar of 10% and 69% for predicting no change", "least_change_taken_as_resolved": "17%"}}, "failed": {"Tauc gap, between like materials": "an error in a change of 29%, against a bar of 9% and 24% for predicting no change"}}, "atoms_in_the_cell": {"Ga": 18, "Te": 82}, "density_g_per_cm3": 5.414, "youngs_modulus_gpa": 19.277, "mean_coordination": 2.8, "mean_bond_length_angstrom": 2.76, "formation_energy_ev_per_atom": -0.067, "bulk_modulus_gpa": 15.528, "shear_modulus_gpa": 7.454, "failures": [], "structure_from_the_learned_potential": {"cubic_cell_side_angstrom": 15.151, "positions_angstrom": {"Ga": [[7.244, 3.265, 13.596], [8.401, 9.789, 11.016], [2.303, 0.831, 1.041], [10.341, 2.558, 4.428], [4.096, 9.609, 11.311], [6.926, 2.597, 10.094], [3.433, 5.333, 5.118], [11.483, 6.564, 4.8], [0.293, 10.568, 8.772], [11.365, 1.031, 7.835], [4.095, 13.526, 11.32], [9.083, 10.979, 2.071], [9.641, 5.036, 1.468], [5.488, 14.52, 7.979], [8.7, 1.174, 1.782], [7.087, 10.514, 14.001], [14.453, 9.185, 12.163], [4.909, 3.786, 1.527]], "Te": [[9.376, 13.339, 4.75], [12.799, 0.315, 0.091], [4.306, 2.705, 10.775], [7.798, 5.675, 3.286], [6.292, 13.133, 10.016], [0.322, 12.518, 0.434], [2.186, 4.082, 7.052], [5.322, 12.296, 14.873], [3.454, 5.091, 9.259], [0.139, 6.317, 15.118], [11.206, 12.138, 1.039], [5.947, 13.348, 5.621], [8.882, 14.343, 0.12], [13.613, 10.273, 0.984], [13.158, 9.242, 8.791], [4.205, 10.372, 8.829], [0.262, 15.041, 2.538], [6.329, 8.581, 12.341], [7.976, 8.98, 0.858], [12.848, 5.74, 13.873], [4.15, 11.291, 5.177], [14.305, 3.176, 13.82], [10.832, 2.692, 1.829], [8.846, 11.817, 12.613], [6.243, 6.412, 7.824], [11.886, 6.215, 2.234], [0.467, 12.69, 7.289], [11.691, 13.764, 3.339], [11.633, 11.152, 7.558], [7.246, 12.879, 1.963], [4.633, 7.513, 5.79], [2.15, 12.826, 3.699], [14.484, 8.298, 5.926], [2.68, 7.498, 12.061], [5.866, 9.766, 2.869], [0.576, 8.962, 14.546], [7.782, 1.177, 12.092], [11.52, 12.933, 9.835], [8.568, 7.939, 7.498], [11.899, 9.782, 12.632], [9.461, 4.883, 5.49], [2.09, 8.788, 8.088], [3.255, 11.579, 12.88], [1.153, 8.181, 3.746], [3.196, 0.608, 8.192], [0.287, 11.447, 11.253], [5.008, 4.496, 12.895], [5.81, 6.055, 0.494], [12.372, 1.27, 5.411], [8.888, 5.285, 14.142], [1.285, 3.698, 12.15], [1.234, 5.406, 3.66], [4.24, 14.934, 2.535], [13.366, 14.945, 9.144], [4.612, 0.386, 12.958], [1.949, 15.123, 13.777], [9.344, 14.784, 8.68], [3.319, 6.971, 1.414], [9.04, 10.336, 4.609], [3.569, 1.364, 4.759], [7.998, 4.974, 10.323], [10.493, 3.79, 10.772], [1.916, 14.166, 10.014], [7.182, 1.504, 7.73], [11.708, 9.251, 4.928], [13.516, 5.714, 6.199], [10.785, 0.873, 13.423], [15.074, 11.478, 4.856], [6.467, 1.928, 0.605], [13.145, 1.631, 11.464], [5.359, 3.699, 4.167], [13.827, 13.502, 13.569], [3.904, 9.72, 0.973], [0.221, 7.165, 10.83], [0.771, 1.734, 4.661], [8.203, 1.003, 4.345], [15.054, 3.046, 9.845], [11.48, 3.592, 8.223], [10.39, 8.052, 11.084], [2.411, 3.407, 0.975], [11.614, 8.241, 15.138], [7.732, 10.362, 8.543]]}}, "structure_relaxed_by_dft": {"cubic_cell_side_angstrom": 15.317, "positions_angstrom": {"Ga": [[6.966, 3.083, 13.774], [8.772, 9.755, 11.219], [2.315, 0.814, 1.247], [10.13, 2.557, 4.341], [4.393, 9.633, 11.572], [6.782, 2.484, 10.181], [3.78, 5.621, 5.272], [11.528, 6.318, 4.467], [0.239, 10.662, 8.973], [11.52, 1.477, 7.722], [4.088, 13.565, 11.442], [9.175, 11.061, 2.18], [9.42, 5.131, 1.42], [5.48, 14.532, 7.969], [8.603, 1.152, 1.742], [7.46, 10.577, 14.186], [15.082, 9.328, 12.372], [4.834, 3.861, 1.557]], "Te": [[10.195, 13.037, 5.33], [12.829, 0.384, 0.191], [4.133, 2.541, 10.793], [7.665, 5.875, 3.38], [6.052, 12.815, 9.901], [0.32, 12.845, 15.259], [2.367, 4.071, 6.91], [5.605, 12.371, 15.08], [3.485, 4.977, 9.284], [0.18, 6.468, 0.004], [11.305, 12.159, 1.091], [6.12, 13.358, 5.696], [8.879, 14.502, 0.052], [13.608, 10.401, 1.093], [13.245, 9.408, 8.899], [4.14, 10.555, 9.165], [0.197, 15.283, 2.675], [6.638, 8.64, 12.531], [8.129, 9.088, 0.921], [13.145, 6.201, 13.798], [4.122, 11.463, 5.25], [14.12, 3.508, 13.898], [10.655, 2.847, 1.742], [9.143, 11.878, 12.7], [6.432, 6.388, 8.128], [11.172, 6.938, 1.993], [0.877, 12.597, 7.379], [11.737, 14.103, 3.044], [12.04, 11.675, 7.44], [7.408, 13.03, 2.099], [4.789, 7.757, 6.278], [2.122, 13.083, 3.741], [14.591, 7.39, 6.213], [3.189, 7.372, 12.198], [5.802, 10.069, 3.217], [0.658, 9.124, 14.834], [7.6, 1.002, 12.204], [11.842, 13.458, 9.528], [8.878, 7.693, 7.675], [12.521, 9.939, 11.84], [9.43, 4.914, 5.484], [1.964, 8.575, 8.587], [3.505, 11.586, 13.109], [0.996, 8.875, 4.436], [3.212, 0.52, 8.301], [0.318, 11.664, 11.4], [4.848, 4.342, 12.899], [5.673, 6.176, 0.599], [12.344, 1.477, 5.221], [8.323, 5.297, 14.388], [1.248, 3.565, 12.591], [1.772, 5.945, 3.615], [4.162, 15.043, 2.832], [13.613, 0.299, 8.959], [4.763, 0.197, 13.075], [1.925, 15.074, 14.22], [9.512, 15.206, 8.498], [3.116, 7.256, 1.572], [9.491, 10.429, 4.71], [3.603, 1.612, 4.916], [7.892, 4.817, 10.534], [10.427, 3.575, 10.844], [1.912, 14.238, 10.135], [7.084, 1.428, 7.794], [12.105, 8.738, 5.457], [13.669, 4.938, 5.219], [10.834, 0.869, 13.609], [15.098, 11.452, 5.021], [6.248, 1.858, 0.675], [13.267, 1.852, 11.478], [5.577, 3.931, 4.152], [13.572, 13.743, 13.706], [4.105, 10.278, 1.13], [0.761, 7.363, 10.876], [0.758, 1.701, 4.779], [8.142, 0.89, 4.271], [15.222, 3.364, 10.111], [11.563, 4.004, 8.36], [10.618, 7.875, 11.698], [2.361, 3.369, 0.992], [11.831, 9.151, 14.589], [8.406, 10.178, 8.691]]}}, "run_times": ["melt and quench on a learned NEP in LAMMPS, and an anneal on PET-MAD-S 1.6, 6 runs (100 atoms): 613 to 1,410 s each on 4 vCPUs (AMD EPYC, Intel Xeon).", "r²SCAN+rVV10 relaxation in VASP, 6 runs (100 atoms): 1,402 to 3,692 s each on 16 vCPUs (AMD EPYC).", "a step, with no result, 4 runs: 139 to 160 s each on 16 vCPUs (AMD EPYC).", "r²SCAN+rVV10 elastic constants in VASP, 6 runs (100 atoms): 1,165 to 2,151 s each on 16 vCPUs (AMD EPYC).", "HSE06 levels in VASP, 4 runs (100 atoms): 179 to 287 s each on 16 vCPUs (AMD EPYC).", "r²SCAN optical spectrum in VASP, 4 runs (100 atoms): 815 to 1,226 s each on 16 vCPUs (AMD EPYC)."]}